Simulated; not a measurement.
{"formula": "Ba2SrGe", "space_group": "Cmcm", "property": "one free layer's structure and bands, and the energy to peel it off the crystal", "method": {"name": "r²SCAN+rVV10", "program": "dft", "known_error": "Layers with moments or a Hubbard U are all but untested against measurement, and in our tests of r²SCAN+rVV10 on others its exfoliation energies lay within the wide scatter of measurements for three crystals and 35% under the one measurement for a fourth, and of gapless layers only graphene has been compared, whose work function it put 0.3 eV too low."}, "notes": ["Energies are for each Å² that the layer has in the crystal.", "The layer's values leave out spin–orbit coupling.", "The free layer keeps the order of spins that it has within the crystal, and no other was tried.", "r²SCAN can give a metal moments that the real one lacks, so the layer's may be false, and so may the bands that it has with them.", "The layer was relaxed with about 14 Å of vacuum between its images, keeping its symmetry, and wasn't tested for distortions or unstable vibrations. Its cell is converged to about 0.3% by its stress, with any steps made between relaxations in fixed cells.", "The space group and the ground state are the bulk crystal's, as are the sizes of the errors in the later notes, though their warnings about the method hold for the layer too."], "caution": "Some of these results are doubtful; see the notes after them.", "structure": {"free_layer": {"layer_group_in_its_standard_setting": "pmmn", "cell": {"a": 4.631, "b": 11.159, "gamma": 90.0}, "columns": ["element", "x", "y", "height_Å"], "atoms": [["Ba", 0.75, 0.074, -1.526], ["Ba", 0.75, 0.426, -1.526], ["Ba", 0.25, 0.574, 1.526], ["Ba", 0.25, 0.926, 1.526], ["Sr", 0.25, 0.75, -2.004], ["Sr", 0.75, 0.25, 2.004], ["Ge", 0.25, 0.25, -0.178], ["Ge", 0.75, 0.75, 0.178]], "relaxed_in": "r²SCAN+rVV10"}, "bulk_crystal": {"cell": {"a": 4.694, "b": 14.643, "c": 10.31}, "sites": [["Ba", "8f", 0, 0.1484, 0.0718], ["Sr", "4c", 0, 0.4137, 0.25], ["Ge", "4c", 0, 0.76, 0.25]], "relaxed_in": "r²SCAN+rVV10", "starting_structure": "a calculated one from the Alexandria database"}}, "values": {"exfoliation_energy_meV_per_Å2": 49.8, "exfoliation_energy_meV_per_atom": 301, "layer_band_gap_eV": 0.0, "layer_states_at_fermi_level_per_eV_per_atom": 0.98, "layer_work_function_eV": 2.67, "layer_magnetic_order": "ferromagnetic", "layer_net_moment_μB_per_formula_unit": 0.57, "layer_thickness_between_outermost_nuclei_Å": 4.01, "layer_strain_when_freed_percent": {"least": -1.4, "greatest": 8.2}, "layer_spacing_in_the_crystal_Å": 7.32, "shortest_contact_between_layers_Å": 4.54}, "ground_state": {"method": "r²SCAN+rVV10", "program": "dft", "energy_above_hull_meV_per_atom": 86, "magnetic_order": "ferromagnetic", "kind_of_order_is_decided_in_this_method": false}, "notes_on_the_results": {"notes": ["Those differ slightly, which adds to the error of any difference between the runs, and can by itself fail a check.", "The shortest contact between the crystal's layers is Ba–Sr, which may be partly a chemical bond, unlike those in the van der Waals crystals of our tests.", "The remaining notes are on the crystal's structure and ground state.", "The magnetic order is undecided, since a rougher run with opposed spins, which are slight within the atomic spheres, ended near or below parallel spins and wasn't followed up. DFT often gives a metal weak moments that the real one lacks, so this one's may not be real."]}, "run_times": {"this_property": ["r²SCAN+rVV10 single point, 13 runs (8 atoms, 648 k-points, spin-polarised): 82 s to 5.7 min each on 16 vCPUs, summing to 37 min.", "r²SCAN+rVV10 single point, 2 runs (8 atoms, spin-polarised, cell with vacuum): 1.7 min (60 k-points) and 2.6 min (72 k-points) on 16 vCPUs (AMD EPYC).", "r²SCAN+rVV10 relaxation in a fixed cell, 7 runs (8 atoms, 72 k-points, spin-polarised, cell with vacuum): from 2.7 min (3 steps) to 7.8 min (4 steps) on 16 vCPUs, summing to 32 min.", "r²SCAN+rVV10 single point with band energies, 2 runs (8 atoms, 60 k-points, bands at 78 k-points, spin-polarised, cell with vacuum): 2.0 to 3.0 min each on 16 vCPUs.", "Together these used 21 vCPU-hours."]}}